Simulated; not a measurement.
{"material": "amorphous SiO₂/largely crystalline HfO₂ with an oxide layer of 50% Ce and 50% Te", "family": "dipole layers between amorphous silica and largely crystalline hafnia", "design": {"dopant": "Ce", "codopant": "Te", "share": 50}, "added_cations_1e14_per_cm2": {"Ce": 3.63, "Te": 3.63}, "method": "Learned potentials made this structure. NEP89 quenched the two films, and PET-MAD relaxed them, and then, with every mass set to 25 u, melted the middle of the stack at 5000 K, held it at 3200 K for 4.5 ps, cooled it to 1400 K in 9 ps and then to 100 K, and relaxed it. r²SCAN at 500 eV (PAW, Γ point, dipole correction) then relaxed it for up to 12 steps, towards 0.12 eV/Å. Atoms tagged 0 stayed where the potentials put them, and those tagged 2 moved as one body. The undoped stacks' and crystalline oxides' values were calculated beforehand in the DFT code, with the same PAW files. A threshold shift is the vacuum step of a blank, which is the same stack with a layer of HfO₂, less this stack's.", "check_against_measurements": "This method missed its check: for six elements, differences between mean shifts were 0.32 V off, where 0.25 was allowed and predicting no change gives 0.44. That supports a large change's direction, and not its size. The other quantities are unchecked. No measured shift was compared for Ce. No measured shift was compared for Te.", "limits": "There is no silicon channel, gate metal or fixed charge, and the layer was put at the interface by hand. The potentials have no explicit long-range electrostatics. PET-MAD's energies favour large dipoles more than r²SCAN's do, so it probably exaggerates differences between layers. The slab's free faces can set its gap. The melt's height is fixed by an assumed volume for each oxide, which the added thickness mostly repeats.", "note": "This is one small glass. Its step scatters from glass to glass by 0.6 to 1.2 V, depending on the layer, so only the mean of many is a prediction. A state's shares are as the DFT code divides it among the atoms, and another division would give other shares.", "zero_of_the_shifts": "The blank only adds HfO₂ to HfO₂, which should shift nothing, yet its vacuum step lies 0.26 ± 0.05 V from that of the stack with no layer, for an unknown cause. So the zero of these shifts is unsure by about that much, and those from the blank were mostly more negative than the measured ones.", "threshold_shift_of_all_cells_V": {"mean": -0.607, "standard_error": 0.07, "cells": 121, "mean_from_the_stack_with_no_layer": -0.352}, "r2SCAN": {"vacuum_step_hafnia_less_silica_eV": -1.73, "slab_gap_eV": 1.012, "highest_filled_state_shares": {"O": 0.85, "Si": 0.03, "Hf": 0.0, "Ce": 0.03, "Te": 0.09}, "lowest_empty_state_shares": {"O": 0.05, "Si": 0.0, "Hf": 0.0, "Ce": 0.95, "Te": 0.0}, "threshold_shift_V": 0.814, "largest_force_left_eV_per_angstrom": 0.108, "dopants": {"Ce": {"effective_coordination_number": 4.94, "oxygen_bond_angstrom": 2.227, "share_of_its_oxygens_on_Si": 0.41, "share_of_its_oxygens_on_Hf": 0.41}, "Te": {"effective_coordination_number": 3.23, "oxygen_bond_angstrom": 1.938, "share_of_its_oxygens_on_Si": 0.08, "share_of_its_oxygens_on_Hf": 0.5}}, "Si_O_Si_bridges": 40, "oxygens_on_one_Si": 16, "O_O_bonds": 0}, "structure_from_the_learned_potentials": {"cell_angstrom": [10.5, 10.5, 30.0], "elements": "O O O O O O O O O O Si O O Si O Si O Si Si Si O O Si O Si Si O O O O O O O O O Si Si Si Si O O O O Si Si Si Si O O O O O O Si O Si Si Si O Si Si O O O Si O O O O O O O O O Hf O O Hf O O O O Hf Hf O Hf Hf O O O O O O O Hf Hf Hf O O O Hf O O O O Hf O O O O O Hf Hf O O O O Hf O O O Hf Hf O O Hf Hf O O O Hf O Hf O O Hf Hf O Hf O Hf O O O O O O O O O Ce Te O Ce O Te O O O Te O Ce O O Ce O O Te", "tags": "111111010110011001101100110001111110100000001100101011010100010101000000212212122222111121121111122112211112221212222211212122112222211111212211111111111111111111111111", "positions_angstrom": [[2.742, 5.872, 13.331], [7.759, 8.255, 12.642], [2.206, 1.047, 17.088], [1.465, 0.423, 9.785], [10.104, 4.596, 10.728], [1.357, 4.637, 15.539], [4.453, 9.65, 6.784], [1.333, 9.71, 12.906], [8.537, 1.467, 6.335], [8.584, 6.771, 10.886], [2.868, 6.934, 12.035], [7.376, 3.233, 5.022], [0.946, 4.693, 7.024], [1.108, 10.383, 17.573], [5.478, 0.352, 10.662], [6.876, 3.673, 8.946], [5.668, 2.308, 6.547], [4.483, 1.35, 11.506], [1.798, 1.959, 10.187], [7.638, 4.477, 6.063], [7.548, 4.637, 10.01], [6.99, 2.104, 9.388], [7.037, 1.801, 5.807], [3.736, 7.984, 8.843], [10.413, 4.565, 16.411], [10.465, 10.3, 9.534], [4.227, 7.091, 6.436], [0.634, 2.072, 6.616], [2.06, 8.692, 6.917], [1.355, 7.246, 11.564], [3.074, 10.105, 14.792], [3.849, 6.381, 10.817], [7.75, 1.795, 16.706], [0.834, 2.365, 11.412], [9.007, 2.943, 12.492], [10.15, 5.696, 7.048], [1.338, 5.411, 14.064], [1.544, 3.213, 7.353], [5.978, 0.838, 9.194], [6.539, 0.26, 5.43], [0.088, 8.867, 8.75], [5.784, 6.479, 8.413], [7.687, 3.846, 7.561], [4.573, 2.698, 7.673], [7.117, 7.068, 11.734], [4.857, 7.101, 9.686], [0.469, 8.68, 7.168], [9.09, 5.178, 5.922], [6.047, 7.68, 10.627], [5.279, 3.87, 8.588], [6.165, 9.804, 16.57], [10.352, 9.984, 6.392], [3.309, 2.146, 10.716], [2.912, 9.656, 13.244], [9.738, 0.863, 8.522], [10.37, 3.554, 11.92], [5.798, 6.813, 6.805], [8.958, 5.453, 10.014], [4.536, 1.378, 8.629], [9.944, 0.983, 6.922], [3.575, 8.362, 7.254], [9.702, 9.982, 10.897], [6.461, 5.6, 5.976], [10.27, 3.376, 17.486], [6.073, 9.755, 6.647], [10.159, 0.453, 17.824], [9.519, 5.755, 8.541], [6.605, 8.215, 6.495], [3.15, 3.108, 7.012], [6.627, 10.364, 8.063], [1.504, 2.949, 8.941], [10.481, 7.232, 6.65], [4.675, 1.337, 23.16], [9.251, 4.367, 15.318], [1.173, 8.058, 24.55], [1.17, 9.312, 22.967], [5.6, 6.913, 16.946], [6.422, 5.473, 23.45], [4.364, 2.593, 19.923], [1.175, 6.586, 23.162], [6.421, 4.099, 24.92], [8.169, 9.314, 22.967], [9.922, 5.475, 23.45], [4.674, 2.806, 24.552], [6.44, 2.809, 21.336], [3.19, 1.28, 18.927], [0.996, 3.767, 20.799], [3.006, 7.876, 21.103], [8.172, 6.589, 23.16], [6.603, 3.441, 14.377], [2.93, 10.48, 21.356], [1.176, 4.061, 22.97], [6.381, 8.147, 20.653], [2.887, 4.996, 21.283], [1.351, 9.268, 20.862], [8.048, 3.983, 20.771], [9.065, 2.01, 18.375], [2.924, 1.659, 24.977], [2.922, 4.1, 24.928], [9.999, 10.092, 21.251], [10.252, 7.796, 15.934], [9.918, 1.66, 24.977], [2.924, 6.91, 24.978], [6.362, 0.046, 21.368], [3.569, 8.268, 12.705], [4.614, 9.157, 20.862], [1.864, 10.081, 19.012], [6.422, 9.35, 24.925], [8.173, 1.342, 23.151], [4.673, 6.589, 23.158], [8.713, 7.88, 19.586], [9.92, 0.224, 23.451], [4.819, 4.192, 20.922], [6.421, 6.908, 24.977], [9.922, 6.91, 24.976], [4.678, 9.313, 22.965], [4.67, 4.061, 22.969], [2.922, 0.224, 23.45], [1.218, 5.096, 19.325], [9.429, 8.932, 14.438], [1.172, 1.337, 23.167], [9.973, 6.291, 19.329], [4.674, 8.058, 24.55], [4.689, 0.018, 19.427], [2.923, 9.351, 24.919], [8.172, 2.808, 24.546], [6.174, 1.479, 19.808], [4.302, 8.042, 18.971], [8.172, 4.066, 22.964], [6.427, 1.657, 24.974], [8.172, 8.058, 24.551], [9.921, 4.102, 24.921], [6.425, 0.221, 23.449], [6.498, 5.376, 21.265], [0.245, 1.747, 14.719], [8.12, 9.447, 20.717], [2.787, 6.453, 19.614], [7.558, 0.305, 14.522], [1.172, 2.81, 24.554], [10.243, 6.063, 17.175], [2.923, 5.472, 23.454], [9.917, 9.351, 24.922], [8.186, 5.32, 19.145], [8.38, 8.145, 16.529], [2.741, 6.658, 17.509], [1.822, 2.266, 19.942], [7.916, 0.406, 19.363], [1.055, 9.043, 16.685], [3.688, 0.452, 12.576], [5.135, 1.72, 17.768], [2.238, 1.704, 14.762], [5.236, 4.056, 13.283], [7.388, 2.952, 19.072], [8.644, 2.462, 14.508], [5.462, 2.509, 12.114], [7.467, 8.924, 14.924], [0.71, 4.312, 13.075], [9.704, 2.827, 20.281], [9.864, 5.286, 21.225], [5.994, 1.154, 16.156], [4.63, 5.492, 19.39], [6.534, 6.727, 19.044], [3.799, 3.0, 14.298], [0.932, 7.634, 19.733], [10.16, 8.435, 12.291], [6.56, 5.786, 12.504], [0.444, 6.756, 14.314], [4.037, 7.944, 17.042]]}, "structure_after_r2SCAN": {"cell_angstrom": [10.5, 10.5, 30.0], "elements": "O O O O O O O O O O Si O O Si O Si O Si Si Si O O Si O Si Si O O O O O O O O O Si Si Si Si O O O O Si Si Si Si O O O O O O Si O Si Si Si O Si Si O O O Si O O O O O O O O O Hf O O Hf O O O O Hf Hf O Hf Hf O O O O O O O Hf Hf Hf O O O Hf O O O O Hf O O O O O Hf Hf O O O O Hf O O O Hf Hf O O Hf Hf O O O Hf O Hf O O Hf Hf O Hf O Hf O O O O O O O O O Ce Te O Ce O Te O O O Te O Ce O O Ce O O Te", "tags": "111111010110011001101100110001111110100000001100101011010100010101000000212212122222111121121111122112211112221212222211212122112222211111212211111111111111111111111111", "positions_angstrom": [[2.766, 5.836, 13.274], [7.78, 8.253, 12.659], [2.334, 1.14, 17.015], [1.458, 0.434, 9.806], [10.111, 4.62, 10.726], [1.407, 4.757, 15.542], [4.453, 9.65, 6.784], [1.374, 9.72, 12.898], [8.537, 1.467, 6.335], [8.579, 6.789, 10.871], [2.88, 6.891, 11.975], [7.376, 3.233, 5.022], [0.946, 4.693, 7.024], [1.233, 10.518, 17.571], [5.49, 0.33, 10.655], [6.876, 3.673, 8.946], [5.668, 2.308, 6.547], [4.503, 1.33, 11.499], [1.805, 1.971, 10.194], [7.638, 4.477, 6.063], [7.55, 4.637, 10.011], [6.986, 2.105, 9.39], [7.037, 1.801, 5.807], [3.736, 7.984, 8.843], [10.478, 4.704, 16.416], [10.466, 10.304, 9.528], [4.227, 7.091, 6.436], [0.634, 2.072, 6.616], [2.06, 8.692, 6.917], [1.366, 7.222, 11.533], [3.145, 10.001, 14.757], [3.862, 6.329, 10.772], [7.833, 1.915, 16.704], [0.876, 2.414, 11.44], [9.023, 2.95, 12.484], [10.15, 5.696, 7.048], [1.36, 5.466, 14.046], [1.544, 3.213, 7.353], [5.978, 0.838, 9.194], [6.539, 0.26, 5.43], [0.088, 8.867, 8.75], [5.784, 6.479, 8.413], [7.687, 3.846, 7.561], [4.573, 2.698, 7.673], [7.117, 7.084, 11.735], [4.863, 7.099, 9.676], [0.469, 8.68, 7.168], [9.09, 5.178, 5.922], [6.038, 7.692, 10.632], [5.279, 3.87, 8.588], [6.262, 9.911, 16.668], [10.352, 9.984, 6.392], [3.319, 2.13, 10.734], [2.955, 9.594, 13.198], [9.738, 0.863, 8.522], [10.379, 3.588, 11.921], [5.798, 6.813, 6.805], [8.952, 5.462, 10.011], [4.536, 1.378, 8.629], [9.944, 0.983, 6.922], [3.575, 8.362, 7.254], [9.698, 9.997, 10.893], [6.461, 5.6, 5.976], [10.355, 3.528, 17.503], [6.073, 9.755, 6.647], [10.299, 0.61, 17.851], [9.519, 5.755, 8.541], [6.605, 8.215, 6.495], [3.15, 3.108, 7.012], [6.627, 10.364, 8.063], [1.504, 2.949, 8.941], [10.481, 7.232, 6.65], [4.808, 1.462, 23.165], [9.283, 4.511, 15.356], [1.306, 8.183, 24.555], [1.303, 9.437, 22.972], [5.718, 7.05, 16.958], [6.555, 5.598, 23.455], [4.501, 2.765, 19.895], [1.308, 6.711, 23.167], [6.554, 4.224, 24.925], [8.302, 9.439, 22.972], [10.055, 5.6, 23.455], [4.808, 2.931, 24.557], [6.568, 2.951, 21.348], [3.34, 1.458, 18.864], [1.128, 3.91, 20.787], [3.136, 8.03, 21.103], [8.305, 6.714, 23.165], [6.593, 3.453, 14.394], [3.059, 10.622, 21.371], [1.309, 4.186, 22.975], [6.517, 8.298, 20.655], [3.016, 5.14, 21.284], [1.483, 9.43, 20.859], [8.18, 4.128, 20.778], [9.174, 2.148, 18.382], [3.057, 1.784, 24.982], [3.055, 4.225, 24.933], [10.127, 10.233, 21.256], [10.353, 7.921, 15.915], [10.051, 1.785, 24.982], [3.057, 7.035, 24.983], [6.488, 0.191, 21.37], [3.597, 8.224, 12.628], [4.742, 9.317, 20.863], [2.012, 10.236, 18.998], [6.555, 9.475, 24.93], [8.306, 1.467, 23.156], [4.806, 6.714, 23.163], [8.836, 8.034, 19.587], [10.053, 0.349, 23.456], [4.946, 4.338, 20.926], [6.554, 7.032, 24.982], [10.055, 7.035, 24.981], [4.812, 9.438, 22.97], [4.803, 4.186, 22.974], [3.055, 0.349, 23.455], [1.343, 5.254, 19.329], [9.471, 8.978, 14.407], [1.305, 1.462, 23.172], [10.106, 6.443, 19.334], [4.807, 8.183, 24.555], [4.792, 0.193, 19.449], [3.056, 9.476, 24.924], [8.306, 2.933, 24.551], [6.295, 1.635, 19.819], [4.467, 8.209, 18.987], [8.306, 4.191, 22.969], [6.56, 1.782, 24.98], [8.305, 8.183, 24.556], [10.054, 4.226, 24.926], [6.558, 0.346, 23.454], [6.634, 5.517, 21.27], [0.278, 1.826, 14.776], [8.252, 9.598, 20.719], [2.915, 6.608, 19.624], [7.626, 0.358, 14.604], [1.306, 2.935, 24.559], [10.344, 6.21, 17.175], [3.056, 5.597, 23.46], [10.05, 9.476, 24.927], [8.312, 5.483, 19.16], [8.491, 8.268, 16.542], [2.883, 6.856, 17.535], [1.966, 2.449, 19.884], [8.037, 0.555, 19.371], [1.132, 9.182, 16.681], [3.725, 0.42, 12.575], [5.239, 1.86, 17.746], [2.274, 1.583, 14.651], [5.236, 4.014, 13.274], [7.51, 3.112, 19.082], [8.716, 2.577, 14.528], [5.488, 2.48, 12.115], [7.542, 8.98, 14.945], [0.645, 4.377, 13.106], [9.834, 2.969, 20.283], [9.992, 5.429, 21.228], [6.095, 1.221, 16.159], [4.77, 5.669, 19.417], [6.669, 6.882, 19.045], [3.791, 2.99, 14.244], [1.05, 7.789, 19.754], [10.159, 8.436, 12.255], [6.575, 5.801, 12.506], [0.528, 6.854, 14.3], [4.196, 8.121, 17.074]]}, "run_times": ["melt and quench of 2 cells with the learned potential PET-MAD, 64 runs (168 atoms): 3,313 to 7,117 s each on 4 vCPUs (AMD EPYC).", "r²SCAN relaxation, 127 runs (168 atoms): 425 to 18,325 s each on 16 vCPUs (AMD EPYC, Intel Xeon).", "HSE06 single point, 4 runs (168 atoms): 764 to 3,109 s each on 16 vCPUs (AMD EPYC, Intel Xeon)."]}